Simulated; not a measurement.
{"title": "Ca dissolved in WC", "series": ["Ca in conducting carbides, on a metal's site", "Guests in WC, on the W site"], "method": "Plane-wave PAW DFT in our DFT code, in a neutral periodic cell of the ideal crystal, of fixed size, at 0 K, with no zero-point energy or spin–orbit coupling. The learned potential PET-OMat-S 1.0 proposed starting structures, and gives none of the values. r²SCAN relaxed them with quicker settings: a 2×2×2 k-mesh, a smearing of 0.2 eV, coarser grids, larger cores for a host's late metals, and plane waves that fade out around 390 eV. r²SCAN's energies are single points at those structures, on a 6×6×6 mesh (interpolated from a coarser one) with that cutoff at 390 eV and a search for lower electronic and magnetic states, and are extrapolated from a smearing of 0.1 eV to none. PBEsol, RPBE and optB86b-vdW gave single points on the coarse mesh, with spin only where r²SCAN has moments and with those structures stretched to each one's own lattice, and take r²SCAN's correction for the mesh.", "definitions": "A solution energy is that of putting one guest atom in the crystal, and is positive where that costs energy. The guest comes from face-centred cubic Ca. A removed host atom goes to a reservoir at either of two limits. Each is where the host meets that pure element (body-centred cubic W; diamond) or, if that comes first, where the other element's vacancies cost nothing. Each method has its own limits, which are named as in r²SCAN. These are outer bounds, which ignore antisites, the host's other compounds and any that the guest would form. A relaxation volume is by how much the defect would swell the crystal at a fixed shape (which the bulk modulus also assumes), from the cell's pressure. The strain energy is roughly what that swelling would take off the solution energy, and hasn't been taken off. A route's highest saddle includes the making of any vacancy, and so is its activation energy in equilibrium, along its easiest direction. Routes and sites that aren't listed aren't compared, and may be lower.", "known_errors": "These solution energies haven't been checked against measurements. In compounds, activation energies were on average 51% off the measured ones, and 9 of 10 were too high. That misses our mark for the values. In tests, a final mesh 1.6 times as dense moved 9 solution energies by 0.03 eV on average (0.9% of their size, and 0.06 eV at most). Cells of twice the size moved 15 solution energies by 0.05 eV on average (1.4% of their size, and 0.19 eV at most). VASP in our DFT code's place moved 9 solution energies by 0.01 eV on average (0.3% of their size, and 0.03 eV at most).", "doubts": ["Some of these results are doubtful; see the notes after them."], "host": {"name": "WC", "structure": "WC type", "space_group": "P-6m2 (187)", "r²SCAN lattice constants, Å": [2.913, 2.913, 2.836], "r²SCAN bulk modulus, GPa": 404, "supercell": "128 sites, at least 11.34 Å from their images", "formation energy, eV per atom": {"r²SCAN": -0.23, "PBEsol": -0.25, "RPBE": -0.2, "optB86b-vdW": -0.25}, "r²SCAN mean Bader charges, e": {"W": 1.49, "C": -1.49}, "r²SCAN chemical potentials, in eV from the pure elements'": {"W-rich": {"W": 0.0, "C": -0.46}, "C-rich": {"W": -0.46, "C": 0.0}}}, "sites": {"on the W site": {"solution energy, eV": {"against pure W": {"r²SCAN": 5.85, "PBEsol": 5.81, "RPBE": 5.8, "optB86b-vdW": 5.48}, "W-rich": {"r²SCAN": 5.85, "PBEsol": 5.81, "RPBE": 5.8, "optB86b-vdW": 5.48}, "C-rich": {"r²SCAN": 5.39, "PBEsol": 5.32, "RPBE": 5.39, "optB86b-vdW": 4.99}}, "agreement": "r²SCAN, PBEsol, RPBE and optB86b-vdW put its value against pure W from 5.48 to 5.85 eV, a spread of 6% of r²SCAN's value.", "in r²SCAN": {"guest's nearest atoms' distances, Å": {"C": [2.33, 2.33, 2.33, 2.33, 2.34, 2.34], "W": [2.84, 2.84, 2.94, 2.94, 2.94, 2.94, 2.95, 2.95]}, "guest's Bader charge, e": 1.2, "guest's Bader volume, Å³": 9.3, "guest's moment, μB": 0.05, "relaxation volume, Å³": 6.6, "those distances in the perfect crystal, Å": {"C": [2.2, 2.2, 2.2, 2.2, 2.2, 2.2], "W": [2.84, 2.84]}, "guest's distance from the site, Å": 0.01, "largest move of a host atom, Å": 0.14, "strain energy of the fixed cell, eV": 0.04, "atoms around the guest (x y z from it, Å)": "C 0.01 1.78 -1.51; C 0.01 1.78 1.51; C -1.54 -0.90 -1.51; C -1.54 -0.90 1.51; C 1.55 -0.89 -1.51; C 1.55 -0.89 1.51; W 0.00 0.00 -2.84; W 0.00 0.00 2.84; W -1.45 2.56 0.00; W -2.94 -0.02 0.00; W 1.46 2.56 0.00; W -1.48 -2.54 0.00; W 2.95 -0.02 0.00; W 1.49 -2.54 0.00"}}}, "compared": {"W-rich": {"each route's highest saddle over the guest on its lowest site, eV": {"by W vacancies": {"r²SCAN": 9.38, "PBEsol": 9.76, "RPBE": 8.85, "optB86b-vdW": 9.45}}}, "C-rich": {"each route's highest saddle over the guest on its lowest site, eV": {"by W vacancies": {"r²SCAN": 8.92, "PBEsol": 9.27, "RPBE": 8.44, "optB86b-vdW": 8.96}}}}, "notes_on_the_results": {"doubts": ["In r²SCAN the guest and a vacancy on the W sites still attract by 0.25 eV when 5.05 Å apart. If that comes from the cell's size, that site's solution, binding and activation energies are off by up to as much.", "The route by W vacancies has doubts, which its own record lists."]}, "run_times": ["r²SCAN relaxation of the perfect supercell, in our DFT code (128 atoms): 47 s on 16 vCPUs (AMD EPYC).", "r²SCAN single points at the full cutoff, on the fine mesh with a search for lower electronic states, and on the coarse mesh, in our DFT code (128 atoms): 577 s on 16 vCPUs (AMD EPYC).", "single points in PBEsol, RPBE, optB86b-vdW, in our DFT code (128 atoms): 96 s on 8 vCPUs (AMD EPYC).", "relaxations of a reference crystal or molecule in each functional, in our DFT code, 8 runs (1 to 8 atoms): 4 to 17 s each on 8 vCPUs (AMD EPYC, Intel Xeon 6975P-C).", "a search for single sites' forms with the learned potential PET-OMat-S 1.0, which only proposes structures (128 atoms): 67 s on 4 vCPUs (AMD EPYC).", "r²SCAN relaxations of one site, in our DFT code (128 atoms): 81 s on 8 vCPUs (Intel Xeon 6975P-C).", "r²SCAN single points at the full cutoff, on the fine mesh with a search for lower electronic states, and on the coarse mesh, in our DFT code (128 atoms): 84 s on one H100.", "single points in PBEsol, RPBE, optB86b-vdW, in our DFT code (128 atoms): 24 s on one H100."]}